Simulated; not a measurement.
{"formula": "Np2O5", "space_group": "P2/c", "property": "Mössbauer parameters", "of": {"nucleus": "237Np"}, "method": {"name": "r²SCAN", "program": "dft", "known_error": "In our tests its isomer shifts missed 6 measured ones by 6 mm/s on average, of a range of 92."}, "notes": ["The parameters are for atoms at rest. They are calculated with harder PAW data than usual. Velocities are for the γ ray of 59.54 keV. They are calculated without the U, on the structure and in the magnetic order that r²SCAN+U gave. The coupling is eQVzz, for the ground level's tabulated quadrupole moment Q of +3886 mb (Stone, IAEA, INDC(NDS)-0833, 2021). A site's number counts its element's sites in the structure's order.", "The isomer shift is against NpAl₂, from the density at the nucleus by a straight line that is fitted to the measured shifts of 6 sites. So few sites, of which only one is in a metal, make the known error itself unsure. The one of Np(VI) was missed by 16 mm/s when it was left out of the fit. We haven't compared this nucleus's calculated couplings with measured ones.", "Spin–orbit coupling is left out, which can move the gradients at and beside Np. In our tests it moved some heavy elements' by next to nothing, and Bi's in Bi₂Se₃ by over half.", "The gradients are those of the magnetic state, whose order, uneven filling of the orbitals or slight distortion can give a site a gradient or an asymmetry that the structure's symmetry forbids.", "The remaining notes are on the crystal's structure and ground state.", "The ground state's moments on neptunium are the spins alone, without the orbital moments that spin–orbit coupling brings. The real moments on neptunium, and their order, may be quite different, or they may vanish.", "With spin–orbit coupling a gap in r²SCAN+U is usually too narrow, so it needn't be nearer the real one than the gap without.", "r²SCAN+U can choose the wrong magnetic order, or give one to a crystal that really has none."], "caution": "The crystal's structure or ground state is in some doubt; see the notes after the results.", "values": {"sites": {"Np1": {"isomer_shift_mm_per_s": -24, "quadrupole_coupling_mm_per_s": null}, "Np2": {"isomer_shift_mm_per_s": -24, "quadrupole_coupling_mm_per_s": null}, "Np3": {"isomer_shift_mm_per_s": -33, "quadrupole_coupling_mm_per_s": null}}, "mean_isomer_shift_mm_per_s": -28}, "structure": {"cell": {"a": 8.179, "b": 6.624, "c": 9.361, "beta": 116.16}, "sites": [["Np", "2e", 0, 0.2086, 0.25], ["Np", "2f", 0.5, 0.2915, 0.25], ["Np", "4g", 0.2498, 0.2499, 0.7498], ["O", "2e", 0, 0.8502, 0.25], ["O", "2f", 0.5, 0.6505, 0.25], ["O", "4g", 0.1113, 0.2136, 0.4723], ["O", "4g", 0.2078, 0.4565, 0.2406], ["O", "4g", 0.2922, 0.0439, 0.259], ["O", "4g", 0.3832, 0.2861, 0.0277]], "relaxed_in": "r²SCAN+U (U = 1 eV on Np)", "starting_structure": "a measured one from the Crystallography Open Database"}, "ground_state": {"method": "r²SCAN+U", "program": "dft", "energy_above_hull_meV_per_atom": 0, "magnetic_order": "ferromagnetic", "kind_of_order_is_decided_in_this_method": false}, "notes_on_the_results": {"notes": ["At Np1 the calculation gives a quadrupole coupling eQVzz of +66.21 mm/s, from Vzz = +33.8 towards a neighbouring O and η = 0.34, with Vzz in 10²¹ V/m².", "At Np2 the calculation gives a quadrupole coupling eQVzz of +66.32 mm/s, from Vzz = +33.9 towards a neighbouring O and η = 0.35, with Vzz in 10²¹ V/m².", "At Np3 the calculation gives a quadrupole coupling eQVzz of −80.49 mm/s, from Vzz = −41.1 at 59° to its shortest bond (to O) and η = 0.37, with Vzz in 10²¹ V/m².", "No quadrupole coupling is given as a value, since the f shell may be partly filled, and this calculation can't be relied on for which of its orbitals are filled.", "No hyperfine field is given, since at Np it usually comes mostly from the 5f electrons' orbital moment, which needs spin–orbit coupling.", "The remaining notes are on the crystal's structure and ground state.", "The crystal's structure is within 0.1 Å of space group C2/c.", "The magnetic order is undecided, since the lowest states are too close to rank with confidence.", "The electrons with a U may settle in several states, and this is the lowest that a search found in this cell."]}, "run_times": {"this_property": ["r²SCAN single point, 2 runs (28 atoms, spin-polarised): 38 s (24 k-points) and 94 s (100 k-points) on 16 vCPUs (AMD EPYC).", "r²SCAN single point with electric field gradients (28 atoms, 100 k-points, spin-polarised, 800 eV cutoff): 2.8 min on 16 vCPUs (AMD EPYC).", "Together these used 80 vCPU-minutes."]}}